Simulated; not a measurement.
{"formula": "Cu", "space_group": "Fm-3m", "property": "relaxed structure and ground state", "method": {"name": "r²SCAN+D3", "program": "dft", "in_general": "The crystal is relaxed with density functional theory in a plane-wave PAW code, using r²SCAN+D3, with spin. That is r²SCAN, a meta-GGA functional, with the D3(BJ) correction for dispersion forces. DFT starts from a learned potential's guess (PET-MAD or PET-OMat) where that lies near the starting structure, and from the starting structure too where the guess goes far. A few collinear magnetic orders are tried wherever a moment survives, and the relaxation keeps the starting symmetry unless such an order lowers it. All this is at 0 K, for perfectly ordered crystals, without zero-point energy, spin–orbit coupling or a Hubbard U. D3 adds an attraction between pairs of atoms, whose strength goes by their elements and their numbers of neighbours. It is used with Becke–Johnson damping and without its three-body term. D4 has one, but its pair terms differ too, since they depend on charges and have other fitted numbers. In the binding between layers, chains or molecules, that difference outweighed the triples in about half of 38 crystals that we compared. For some elements the pairs' strength can change abruptly with the number of neighbours, which put steps of up to 75 meV per atom in the energies of their measured crystals as we scaled the cells. Such steps turned up with Cr, Mn, Fe, Co, Ni, Ge, Mo, Tc, Ru, Pd, In, Sn, W, Re, Tl and Pb, though seldom with some of them."}, "structure": {"cell": {"a": 3.548}, "sites": [["Cu", "4a", 0, 0, 0]], "relaxed_in": "r²SCAN+D3", "starting_structure": "a measured one from the Crystallography Open Database", "before_relaxation": {"space_group": "Fm-3m", "cell": {"a": 3.613}, "sites": [["Cu", "4a", 0, 0, 0]]}}, "values": {"volume_Å3_per_atom": 11.16, "density_g_per_cm3": 9.45, "formation_energy_eV_per_atom": 0.0, "band_gap_eV": 0.0, "magnetic_order": "none"}, "measured": ["Measured at 293 K: a = 3.613 Å (Suh et al., Journal of Materials Science, 1988; COD 9013014). The relaxed volume is 5.3% smaller."], "notes_on_the_results": {"notes": ["Relaxed Cu: space group Fm-3m, 1 atom in the primitive cell, 11.16 Å³ per atom, 9.45 g/cm³", "Neighbours: Cu has 12 Cu at 2.51 Å [cuboctahedron].", "Formation energy: 0.000 eV per atom, from fcc Cu (space group Fm-3m).", "Magnetism: no moments. No lower state came from starting with parallel spins.", "Band gap (r²SCAN+D3): none, so it is a metal. The density of states at the Fermi level, averaged over about 0.1 eV, is 0.28 per eV per atom."]}, "run_times": {"this_calculation": ["r²SCAN+D3 single point, 3 runs (1 atom): from 1 s (9×9×9 k-mesh, spin-polarised) to 2 s (17×17×17 k-mesh, spin-polarised, light settings) on 4 vCPUs (AMD EPYC), summing to 4 s.", "r²SCAN+D3 relaxation, 2 runs (1 atom): 4 s (20×20×20 k-mesh, 5 steps) and 4 s (26×26×26 k-mesh, 4 steps) on 4 vCPUs (AMD EPYC).", "r²SCAN+D3 single point with band energies (1 atom, 16×16×16 k-mesh, bands at 515 k-points): 2 s on 4 vCPUs (AMD EPYC).", "s-dftd3, D3 dispersion energies at several volumes (1 atom): 1 s on 4 vCPUs (AMD EPYC).", "Together these used 60 vCPU-seconds."]}}